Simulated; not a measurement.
{"formula": "TbRuSi", "space_group": "Pnma", "property": "orbital make-up of the electronic states", "method": {"name": "r²SCAN, with Löwdin's projections of the states", "program": "our DFT code", "known_error": "In our tests on 61 crystals, our DFT code and VASP agreed within 0.05 eV on a centre and 1 point on a share nine times in ten, but another choice of orbitals often changes a share by 10 to 60% of itself, and typically moves a centre by 0.1 eV, or by 0.3 for an early metal's d and 0.7 for a metal's p."}, "notes": ["Our DFT code projects the states on free atoms' orbitals, made orthogonal by Löwdin's method, and our own script averages over energy, so counts and shares are approximate.", "A shell's centre is the mean energy of the middle 80% of its filled states, over all its element's atoms, and its marks are the means around their 10% and 90% points. Its count includes its share of the bonds, so a formally empty shell has one too.", "Energies are from the Fermi level, and states are counted down to −12 eV, or −17 for Tb 5d and Si 3p. A shell may have gaps between its marks, so its centre is a mean and needn't be a level. Weight in a distant band can pull a mark far out, and the centre too.", "Densities of states are of both spins, and are converged to about 5%, except beside narrow peaks and in dips. Those at the Fermi level are averaged over about 0.1 eV, so beside a steep edge they take in its tail.", "The rest of the states lies in shells that aren't named, such as most elements' outer s, or in no orbital, as between the atoms. Most metals' empty p shells aren't projected on, so their neighbours' counts and shares take in part of that weight.", "The d shell of Tb is wide enough to take in part of the neighbours' states, so its weight in the filled states and at the Fermi level can be too high.", "The remaining notes are on the crystal's structure and ground state.", "A real form can lie above another if it is made at high pressure or temperature. DFT can also misrank two forms, as r²SCAN puts rutile above anatase, and hcp Co above bcc.", "Tb is calculated as trivalent, with its 4f electrons held in the core, so their moment and levels are left out. Its PAW file is pslibrary's, regenerated with an added f projector that was set by agreement with VASP."], "caution": "The crystal's structure or ground state is in some doubt; see the notes after the results.", "values": {"filled_shells": {"Tb 5d": {"electrons_per_atom": 2.2, "centre_eV": -2.4, "lower_mark_eV": -6.7, "upper_mark_eV": -0.3}, "Ru 4d": {"electrons_per_atom": 7.5, "centre_eV": -2.25, "lower_mark_eV": -4.3, "upper_mark_eV": -0.7}, "Si 3p": {"electrons_per_atom": 2.7, "centre_eV": -3.17, "lower_mark_eV": -4.6, "upper_mark_eV": -0.7}}, "states_at_the_fermi_level_per_eV_per_atom": 0.74, "mean_states_per_eV_per_atom_in_ranges_from_the_fermi_level": {"−1.5 to 0 eV": 0.86, "−0.3 to 0 eV": 0.86, "0 to 0.3 eV": 0.44, "0 to 1.5 eV": 0.41}, "shares_at_the_fermi_level_percent": {"Ru 4d": 37, "Tb 5d": 33, "Si 3p": 23, "the rest": 8}, "states_at_the_fermi_level_per_eV_per_atom_of_its_element": {"Tb 5d": 0.73, "Ru 4d": 0.81, "Si 3p": 0.5}}, "structure": {"cell": {"a": 7.021, "b": 4.362, "c": 7}, "sites": [["Tb", "4c", 0.0181, 0.25, 0.1856], ["Ru", "4c", 0.3491, 0.25, 0.932], ["Si", "4c", 0.1929, 0.25, 0.6068]], "relaxed_in": "r²SCAN", "starting_structure": "a calculated one from the Materials Project"}, "ground_state": {"method": "r²SCAN", "program": "our DFT code", "energy_above_hull_meV_per_atom": 17, "magnetic_order_without_4f_moments": "none"}, "notes_on_the_results": {"notes": ["Within 1.5 eV of the Fermi level the density of states, per eV and atom and averaged over about 0.1 eV, is highest (1.23) at −1.45 eV. Within 1.5 eV of the Fermi level it is lowest (0.33) at +0.40 eV.", "The remaining notes are on the crystal's structure and ground state.", "The crystal lies 17 meV per atom above another structure of this formula, one built by analogy with a form of GdRuSi, in space group P4/nmm."]}, "run_times": {"this_property": ["Our DFT code, r²SCAN single point with density of states (12 atoms, 200 k-points, 1,500-point k-mesh for the density of states): 30 s on 16 vCPUs (AMD EPYC)."]}}